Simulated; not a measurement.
{"formula": "Ag2InAlSe4", "space_group": "I-4", "property": "surface energy and band edges", "of": {"face": "(1 0 2)", "terminations": ["half a plane of Se, with Se at 1.80 Å beneath it as cut", "half a plane of Se, with Ag2InAlSe2 at 0.15 Å beneath it as cut"]}, "method": {"name": "r²SCAN+rVV10 on a slab", "program": "dft"}, "notes": ["The cut leaves half of one plane on each side, and a face that ends in a whole plane can have very different values.", "The cut breaks 5.0 Ag–Se (2.63 to 2.65 Å), 2.5 In–Se (2.59 Å) and 1.5 Al–Se (2.39 Å) bonds per nm², for the two new faces together.", "The slab's two sides differ, so its energy and stress are their means, and any pair of numbers is in the order of the terminations.", "The slab is bare and stoichiometric. A learned potential (PET-OMat) chose its cut.", "The remaining notes are on the crystal's structure and ground state.", "r²SCAN+rVV10 puts Cu's and Ag's filled d levels too high, so such a compound's gap is typically 0.6 to 1.1 eV too narrow, and can close."], "caution": "Some of these results are doubtful; see the notes after them.", "structure": {"cell": {"a": 6.051, "c": 11.316}, "sites": [["Ag", "2a", 0, 0, 0], ["Ag", "2c", 0, 0.5, 0.25], ["In", "2b", 0, 0, 0.5], ["Al", "2d", 0, 0.5, 0.75], ["Se", "8g", 0.2292, 0.2652, 0.632]], "relaxed_in": "r²SCAN+rVV10", "starting_structure": "a calculated one from the Materials Project", "slab": {"atoms": 128, "thickness_A": 16.5, "surface_cell": {"a": 6.05, "b": 33.14, "gamma": 90.0}}}, "values": {"mean_surface_energy_J_per_m2": null, "ionisation_energy_eV": null, "electron_affinity_eV": null}, "ground_state": {"method": "r²SCAN+rVV10", "program": "dft", "energy_above_hull_meV_per_atom": 1, "magnetic_order": "none"}, "notes_on_the_results": {"notes": ["As cut, the slab has an electric field inside, from a polar cut or from charge that passes between its sides, and it wasn't relaxed. Another termination of this face needn't have one. Such a field tilts a slab's levels, and makes its energy depend on its thickness. So its figures are unreliable, and none is given as a value."], "on_the_method": {"known_error": "None applies, since it gives no value."}}, "run_times": {"this_property": ["The learned potential PET-OMat, first guess at the structure, which DFT may not use (8 atoms): 8 s on 4 vCPUs (AMD EPYC).", "The learned potential PET-OMat, screening and relaxations of candidate slabs, 3 runs (at most 128 atoms): from 76 s (1 face) to 6.0 min (14 faces) on 16 vCPUs, summing to 9.1 min.", "r²SCAN+rVV10 single point, 17 runs: from 11 s (16 atoms, 48 k-points) to 11 min (128 atoms, 18 k-points, cell with vacuum) on 16 vCPUs (AMD EPYC), summing to 24 min.", "r²SCAN+rVV10 single point, 6 runs: from 11 s (8 atoms, 54 k-points) to 33 s (24 atoms, 4 k-points, cell with vacuum) on 4 vCPUs (AMD EPYC), summing to 2.3 min.", "r²SCAN+rVV10 relaxation in a fixed cell, 8 runs (cell with vacuum): from 26 s (24 atoms, 9 k-points, 5 steps) to 71 s (64 atoms, 3 k-points, 6 steps) on 16 vCPUs (AMD EPYC), summing to 5.4 min.", "r²SCAN+rVV10 single point with band energies, 4 runs (cell with vacuum): from 42 s (32 atoms, 12 k-points, bands at 20 k-points) to 3.1 min (64 atoms, 8 k-points, bands at 17 k-points) on 16 vCPUs (AMD EPYC), summing to 5.7 min.", "r²SCAN+rVV10 single point with band energies, 2 runs (8 atoms, bands at 1 k-point): 7 s (32 k-points) and 10 s (75 k-points) on 4 vCPUs (AMD EPYC).", "HSE06 single point with band energies (8 atoms, 75 k-points, bands at 2 k-points): 34 s on 16 vCPUs (AMD EPYC).", "HSE06 single point, 4 runs (cell with vacuum): from 5.8 min (24 atoms, 4 k-points) to 7.1 min (40 atoms, 2 k-points) on 16 vCPUs (AMD EPYC), summing to 25 min.", "Together these used 19 vCPU-hours.", "These runs were for 5 cuts of its faces together."]}}